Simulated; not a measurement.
{"formula": "BaSr2CrF8", "space_group": "P-1", "property": "effective masses", "method": {"name": "r²SCAN+U without spin–orbit coupling or phonons, as the bare bands' conductivity masses, averaged over each edge's carriers at 300 K", "program": "The DFT code and BoltzTraP2 26.3.1"}, "notes": ["A carrier's mass is the harmonic mean over directions.", "The distance to the next band is the least at one k-point, among the states within 0.1 eV of the edge.", "A density-of-states mass is that of one band with both spins which would hold as many carriers.", "The moments are held in their order, which a real crystal may have lost at 300 K. Another order, even of nearly the same energy, can halve or double a heavy mass.", "Values are capped at 50 mₑ. A heavier mass is only rough, and the interpolation's noise can make it far too light.", "These masses can depend strongly on the U, and with the same U two codes differed by a quarter in one of our tests. Real carriers in such a crystal may hop as small polarons, which are left out.", "Coordinates of k are in the reciprocal axes of the conventional cell.", "The remaining notes are on the crystal's structure and ground state.", "In our tests on five chlorides and bromides, the gap in r²SCAN with a U was up to 1.5 eV too narrow. We have tested no fluoride, whose gap may be several eV too narrow.", "r²SCAN+U can choose the wrong magnetic order, or give one to a crystal that really has none."], "caution": "Some of these results are doubtful; see the notes after them.", "values": {"electron_mass_mₑ": 25, "electron_masses_by_direction_mₑ": {"at 4° from [1−10]": 12, "at 6° from the normal to the ab plane": 32, "at 15° from [110]": "over 50"}, "electron_density_of_states_mass_mₑ": 13, "effective_density_of_conduction_states_at_300_K_per_cm3": 1.2e+21, "conduction_bottom_at": "near k = (0.21, 0.27, 0.03)", "distance_to_the_next_conduction_band_of_its_spin_eV": 0.5, "distance_to_the_conduction_bottom_of_the_other_spin_eV": 0.35, "hole_mass_mₑ": 26, "hole_masses_by_direction_mₑ": {"at 2° from a": 9.0, "at 10° from b": "over 50", "at 7° from the normal to the ab plane": "over 50"}, "hole_density_of_states_mass_mₑ": 12, "effective_density_of_valence_states_at_300_K_per_cm3": 1e+21, "valence_top_at": "zone-boundary point k = (0, 0.5, 0.5)", "distance_to_the_next_valence_band_of_its_spin_eV": 0.3, "distance_to_the_valence_top_of_the_other_spin_eV": "over 3"}, "structure": {"cell": {"a": 4.206, "b": 5.791, "c": 8.183, "alpha": 84.85, "beta": 88.72, "gamma": 84.75}, "sites": [["Ba", "1a", 0, 0, 0], ["Sr", "2i", 0.4934, 0.4789, 0.2617], ["Cr", "1b", 0, 0, 0.5], ["F", "2i", 0.0323, 0.3171, 0.7547], ["F", "2i", 0.0517, 0.1885, 0.2885], ["F", "2i", 0.3889, 0.7734, 0.478], ["F", "2i", 0.4842, 0.2676, 0.0128]], "relaxed_in": "r²SCAN+U (U = 1 eV on Cr)", "starting_structure": "a calculated one from the Alexandria database"}, "ground_state": {"method": "r²SCAN+U", "program": "dft", "energy_above_hull_meV_per_atom": 80, "magnetic_order": "ferromagnetic", "kind_of_order_is_decided_in_this_method": false}, "notes_on_the_results": {"notes": ["Electrons, whose edge lies at a point near k = (0.21, 0.27, 0.03): 12.0 mₑ at 4° from [1−10], 32.4 at 6° from the normal to the ab plane and 180 at 15° from [110], with a harmonic mean of 25.0. Their density-of-states mass, that of one band with both spins which would hold as many carriers as all their valleys do, is 13.2 mₑ. At the edge's own wavevector, the next band of its spin lies 1.33 eV higher. Among the states within 0.1 eV of the edge, that vertical distance falls to about 0.50 eV. The other spin's edge lies about 0.35 eV higher.", "Holes, whose edge lies at the zone-boundary point k = (0, 0.5, 0.5): 9.00 mₑ at 2° from a, 250 at 10° from b and 580 at 7° from the normal to the ab plane, with a harmonic mean of 25.7. Their density-of-states mass, that of one band with both spins which would hold as many carriers as all their valleys do, is 11.9 mₑ. At the edge's own wavevector, the next band of its spin lies 0.31 eV lower. Among the states within 0.1 eV of the edge, that vertical distance falls to about 0.30 eV. The other spin's edge lies about 3.41 eV lower.", "HSE06 puts the conduction bottom at Γ, so the electrons' masses may differ from these.", "The remaining notes are on the crystal's structure and ground state.", "The lowest calculated mixture of competing phases rests on the fitted energy of Cr, with which that metal's compounds are usually off by 0.1 eV for each of its atoms, and seldom by over 0.3. Alloys and other metal-rich compounds of Cr are left out in r²SCAN+U, and one of them might lower the mixture.", "The magnetic order is undecided, since the lowest states are too close to rank with confidence."], "on_the_method": {"known_error": "We have no test on magnets or on bands as narrow as its electrons' and holes', whose masses depend strongly on the functional and the U, and whose real carriers often hop as small polarons."}}, "run_times": {"this_property": ["r²SCAN+U single point with band energies, 5 runs (12 atoms, 240 k-points, spin-polarised): from 22 s (bands at 1 k-point) to 43 s (bands at 320 k-points) on 16 vCPUs (AMD EPYC), summing to 2.8 min.", "BoltzTraP2, band interpolation and Boltzmann transport (12 atoms, 5 bands, 352 irreducible k-points): 4 s on 4 vCPUs (AMD EPYC).", "Together these used 45 vCPU-minutes."]}}